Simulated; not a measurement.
{"subject": "A substitution in water: the P–O bond of O=[PH]([O-])[O:2][PH:1](=O)[O-], attacked in water by water, with 3 further water molecules", "context": "The etchant is met in rinses and every aqueous bath. Clusters and etchants are crossed systematically, so this needn't be a workable etch, and one step's rate isn't a film's etch rate.", "cluster_smiles": "O=[PH]([O-])[O:2][PH:1](=O)[O-]", "etchant_smiles": "[OH2:3]", "numbered_atoms": "1 is the centre, 2 leaves it, and 3 or an atom like it attacks. Protons on N, O, S and halogens are free to move, so the names are of the starting forms.", "total_charge": -2, "method": {"search": "A learned potential (OrbMol-v2), with a correction for the solvent that we fitted to DFT, searched at random for the complexes, intermediates and saddles, with protons passing directly or by way of the other molecules. It kept only paths on which the named etchant breaks the named bond, though a water may bind the centre too, and which leave the cluster's other bonds whole. So an attack by another of the molecules, on another bond or on a capping group may be faster. Most of that search ran on a quicker network that we taught to copy the potential, which then refined the lowest. All structures are closed shells, so no path by way of radicals, or of the solid's own electrons and holes, was searched.", "structures_and_vibrations": "B3LYP-D4 in PySCF, in a C-PCM continuum of water with SMD's radii (but at least 2 Å for metals), then converged the lowest candidates, followed each saddle downhill to both its ends by relaxations in short steps, and gave the vibrations, by differences of its forces. Its basis is def2-SVP on H to F, and def2-TZVP on heavier atoms without the main groups' f functions, with diffuse functions on N, chalcogens and halogens. Every structure, vibration and energy here is from DFT or beyond. ", "energies": "Final energies are single points by PySCF, in the def2-TZVPD basis with density fitting, in SMD's continuum of water at 25 °C, with SMD18's radii for Br and I and at least 2 Å for each metal. Elements past Kr have def2's scalar-relativistic core potentials, and there is no other relativity, no spin–orbit coupling and no counterpoise correction. The second continuum is C-PCM, with 1.2 times the van der Waals radii (1.32 Å for H, and at least 2.4 Å for metals) and no surface tensions. The values in a vacuum are on the same structures. There most ions with two or more negative charges don't bind their last electrons, which only the basis holds in. CCSD(T) is a composite estimate of its basis limit in a vacuum, with ωB97M-V's solvation energy added: Hartree–Fock in quadruple zeta, MP2's correlation extrapolated from triple and quadruple zeta (both by PySCF), and Psi4's DLPNO-CCSD(T) less its local MP2 in triple zeta, with its normal cut-offs, but for a tight one on pairs and looser ones on triples. The bases are jun-cc-pV(n+d)Z for H, B to F and Al to Cl, cc-pwCVnZ for the d block, and aug-cc-pwCVnZ less its highest diffuse shell for the heavier p block, with core potentials from Cu on. The d block's outer cores and the heavier p block's d shells are correlated, and other cores are frozen. On 14 small reactions of ours, the local approximation was 0.014 eV (0.6% of their mean size) from canonical CCSD(T) on average, and at most 0.04 eV (3%), and bound every complex a little too weakly.", "charges_and_bond_orders": "Charges, Wiberg's bond orders (both in intrinsic atomic orbitals) and frontier levels are ωB97M-V's in SMD. Atoms are numbered by their lines in that point's own structure, and angles are in degrees.", "free_energies": "A free energy adds to each method's energy the zero-point and thermal terms of a rigid rotor and harmonic oscillator, with Grimme's free-rotor entropy for soft modes, at 1 mol/L. Each state is the lowest arrangement that was found for it, with no symmetry number or entropy of conformers, so values are for one bond. Changes of conformer and of hydrogen bonds, the moves of protons away from an intermediate's centre or within the reactants' and products' complexes, and a metal's uptake of water are all taken to be fast.", "barriers_and_rates": "The barrier is the largest rise in free energy along the path, from the separate reactants, their complex, or any intermediate that is reached before that rise's top. B3LYP-D4, with estimated thermal terms, judges which minima off the path are so reached. But where such a minimum seemed deep enough to raise the barrier, and its way in lay within about 30 kJ/mol of that top, ωB97M-V at 25 °C settles it for all methods. Every method's barrier is along the path that is lowest by ωB97M-V, which needn't be its own lowest. Rates are Eyring's, with no tunnelling or recrossing. The continuum is that of pure water at 25 °C at every temperature, which is a rough stand-in for a hot or concentrated bath, and its own entropy is counted in the energy. Bringing molecules together costs a gas's entropy here, so a barrier from the separate reactants probably grows too fast with temperature, by roughly 15 kJ/mol in 100 K, and these rates give no reliable activation energy."}, "known_errors": "These calculations missed their check against measurements, in every method. On 31 measured rates of molecules in water, ωB97M-V's barriers are 13 kJ/mol (17%) off on average, which is over a hundredfold in rate. It orders 49 of 53 clearly different pairs of molecules' rates rightly, but its differences are about as far off as the measured ones are large. Against 19 etch rates of Si, Ge and their compounds, each taken as one site's barrier, it's 27 kJ/mol (30%) off, and orders only 16 of 21 clear pairs rightly, so it doesn't predict selectivities. Its 22 activation energies are 30 kJ/mol (51%) too low on average. No molecule tested an oxidation, fluoride's attack on Si, or any bond of Si or Ge but Si–O, and nothing tested HfO₂, ZrO₂, a low-k film or any III–V compound but AlN. For 11 hydrolyses on phosphorus, ωB97M-V's barriers are 12 kJ/mol (12%) off on average. In our own tests, three new searches in place of the one, with an earlier and less thorough way of following them up, moved 102 barriers by 4 kJ/mol (6%) on average, 13 of them by over 10, and by at most 26. Converging and vibrating the structures again in a triple-zeta basis on every atom moved 21 smaller cases' barriers by 1.2 kJ/mol (1.4%) on average, and by at most 4. The forces leave out the grid's response. Adding it, on a finer grid, moved 34 structures' free energies by 0.3 kJ/mol on average (0.4% of a typical barrier), and by at most 3.", "separate_reactants": {"about": "The zero of every level is the cluster alone at 1 mol/L, and the etchant together with its waters at 13.8 mol/L, which is pure water's 55.3 shared among such clusters, each in the continuum.", "cluster": {"centre": "P5", "centre's_charge": 1.95, "centre's_neighbours": [{"atoms": "P5–O4", "group": "O(P), which leaves", "length_ang": 1.64, "bond_order": 0.65, "charge": -0.99, "hydrogen_bonds_accepted": 0}, {"atoms": "P5–O6", "group": "O", "length_ang": 1.5, "bond_order": 1.1, "charge": -1.15, "hydrogen_bonds_accepted": 0, "angle_from_the_leaving_atom": 109}, {"atoms": "P5–O7", "group": "O", "length_ang": 1.499, "bond_order": 1.1, "charge": -1.15, "hydrogen_bonds_accepted": 0, "angle_from_the_leaving_atom": 106}, {"atoms": "P5–H9", "group": "H", "length_ang": 1.403, "bond_order": 0.79, "charge": -0.17, "angle_from_the_leaving_atom": 101}], "highest_filled_eV": -10.16, "lowest_empty_eV": 1.284}, "etchant_with_its_waters": {"molecules": "4 H₂O", "highest_filled_eV": -11.552}}, "mechanism": "associative: the centre takes a new group, and the bond breaks afterwards", "lowest_path_found": [{"point": "the reactants' complex", "molecules": "H₂P₂O₅²⁻ + 4 H₂O", "free_energy_at_25_C_kJ_per_mol": {"ωB97M-V": -3.1, "PBE0-D3(BJ)": -7.2, "r²SCAN-D4": -9.2, "LC-ωPBE-D3(BJ)": -2.4, "CCSD(T)": -2.0, "ωB97M-V in C-PCM": -11.9}, "energy_without_thermal_terms_by_ωB97M-V_kJ_per_mol": -55.5, "centre": "P5", "centre's_charge": 1.95, "centre's_neighbours": [{"atoms": "P5–O4", "group": "O(P), which leaves", "length_ang": 1.635, "bond_order": 0.65, "charge": -0.97, "hydrogen_bonds_accepted": 0}, {"atoms": "P5–O6", "group": "O", "length_ang": 1.509, "bond_order": 1.04, "charge": -1.05, "hydrogen_bonds_accepted": 2, "angle_from_the_leaving_atom": 109}, {"atoms": "P5–O7", "group": "O", "length_ang": 1.495, "bond_order": 1.12, "charge": -1.13, "hydrogen_bonds_accepted": 0, "angle_from_the_leaving_atom": 106}, {"atoms": "P5–H13", "group": "H", "length_ang": 1.399, "bond_order": 0.8, "charge": -0.15, "angle_from_the_leaving_atom": 102}]}, {"point": "saddle 1", "what": "Between the two ends of its descents, P5–O10 forms, H14 moves from O9 to O6 and H19 moves from O10 to O9.", "unstable_mode_per_cm": "200i", "that_mode_mostly_changes": ["P5–O10"], "free_energy_at_25_C_kJ_per_mol": {"ωB97M-V": 124.7, "PBE0-D3(BJ)": 121.9, "r²SCAN-D4": 115.0, "LC-ωPBE-D3(BJ)": 125.4, "CCSD(T)": 132.3, "ωB97M-V in C-PCM": 116.1}, "energy_without_thermal_terms_by_ωB97M-V_kJ_per_mol": 82.6, "centre": "P5", "centre's_charge": 1.93, "centre's_neighbours": [{"atoms": "P5–O4", "group": "O(P), which leaves", "length_ang": 1.686, "bond_order": 0.6, "charge": -0.98, "hydrogen_bonds_accepted": 0}, {"atoms": "P5–O6", "group": "OH", "length_ang": 1.585, "bond_order": 0.81, "charge": -0.86, "hydrogen_bonds_accepted": 0, "angle_from_the_leaving_atom": 91}, {"atoms": "P5–O7", "group": "O", "length_ang": 1.498, "bond_order": 1.12, "charge": -1.07, "hydrogen_bonds_accepted": 1, "angle_from_the_leaving_atom": 104}, {"atoms": "P5–O10", "group": "OH", "length_ang": 2.193, "bond_order": 0.25, "charge": -0.91, "hydrogen_bonds_accepted": 2, "angle_from_the_leaving_atom": 166}, {"atoms": "P5–H13", "group": "H", "length_ang": 1.383, "bond_order": 0.82, "charge": -0.1, "angle_from_the_leaving_atom": 95}], "other_changing_bonds": [{"atoms": "O9–H19", "length_ang": 1.022, "bond_order": 0.66}, {"atoms": "O10–H19", "length_ang": 1.555, "bond_order": 0.19}], "other_imaginary_modes_counted_as_real_per_cm": ["54i"]}, {"point": "intermediate 1", "what": "an adduct", "molecules": "H₄P₂O₆²⁻ + 3 H₂O", "free_energy_at_25_C_kJ_per_mol": {"ωB97M-V": 96.2, "PBE0-D3(BJ)": 98.8, "r²SCAN-D4": 92.8, "LC-ωPBE-D3(BJ)": 98.1, "CCSD(T)": 102.5, "ωB97M-V in C-PCM": 94.7}, "energy_without_thermal_terms_by_ωB97M-V_kJ_per_mol": 42.7, "centre": "P5", "centre's_charge": 1.92, "centre's_neighbours": [{"atoms": "P5–O4", "group": "O(P), which leaves", "length_ang": 1.838, "bond_order": 0.44, "charge": -1.02, "hydrogen_bonds_accepted": 0}, {"atoms": "P5–O6", "group": "O", "length_ang": 1.517, "bond_order": 1.05, "charge": -1.07, "hydrogen_bonds_accepted": 1, "angle_from_the_leaving_atom": 91}, {"atoms": "P5–O7", "group": "OH", "length_ang": 1.632, "bond_order": 0.73, "charge": -0.86, "hydrogen_bonds_accepted": 0, "angle_from_the_leaving_atom": 86}, {"atoms": "P5–O9", "group": "OH", "length_ang": 1.729, "bond_order": 0.6, "charge": -0.93, "hydrogen_bonds_accepted": 0, "angle_from_the_leaving_atom": 170}, {"atoms": "P5–H13", "group": "H", "length_ang": 1.39, "bond_order": 0.8, "charge": -0.12, "angle_from_the_leaving_atom": 86}]}, {"point": "saddle 2", "what": "Between the two ends of its descents, P5–O4 breaks.", "unstable_mode_per_cm": "122i", "that_mode_mostly_changes": ["O4–P5"], "free_energy_at_25_C_kJ_per_mol": {"ωB97M-V": 93.5, "PBE0-D3(BJ)": 95.9, "r²SCAN-D4": 90.8, "LC-ωPBE-D3(BJ)": 96.4, "CCSD(T)": 100.1, "ωB97M-V in C-PCM": 97.4}, "energy_without_thermal_terms_by_ωB97M-V_kJ_per_mol": 49.7, "note": "By ωB97M-V, with the thermal terms, it lies under a neighbouring minimum, and so is no barrier from that side.", "centre": "P5", "centre's_charge": 1.93, "centre's_neighbours": [{"atoms": "P5–O4", "group": "O(P), which leaves", "length_ang": 2.118, "bond_order": 0.26, "charge": -1.08, "hydrogen_bonds_accepted": 0}, {"atoms": "P5–O6", "group": "O", "length_ang": 1.5, "bond_order": 1.11, "charge": -1.05, "hydrogen_bonds_accepted": 1, "angle_from_the_leaving_atom": 87}, {"atoms": "P5–O7", "group": "OH", "length_ang": 1.615, "bond_order": 0.75, "charge": -0.85, "hydrogen_bonds_accepted": 0, "angle_from_the_leaving_atom": 82}, {"atoms": "P5–O9", "group": "OH", "length_ang": 1.665, "bond_order": 0.68, "charge": -0.89, "hydrogen_bonds_accepted": 0, "angle_from_the_leaving_atom": 168}, {"atoms": "P5–H13", "group": "H", "length_ang": 1.382, "bond_order": 0.82, "charge": -0.09, "angle_from_the_leaving_atom": 78}]}, {"point": "the products' complex", "molecules": "2 H₂PO₃⁻ + 3 H₂O", "free_energy_at_25_C_kJ_per_mol": {"ωB97M-V": -22.8, "PBE0-D3(BJ)": -31.5, "r²SCAN-D4": -36.7, "LC-ωPBE-D3(BJ)": -22.7, "CCSD(T)": -18.3, "ωB97M-V in C-PCM": -37.1}, "energy_without_thermal_terms_by_ωB97M-V_kJ_per_mol": -82.2, "centre": "P5", "centre's_charge": 1.95, "centre's_neighbours": [{"atoms": "P5–O4", "group": "O(P), which leaves", "length_ang": 3.637, "bond_order": 0, "charge": -1.07, "hydrogen_bonds_accepted": 1}, {"atoms": "P5–O6", "group": "O", "length_ang": 1.512, "bond_order": 1.05, "charge": -1.09, "hydrogen_bonds_accepted": 1}, {"atoms": "P5–O7", "group": "O", "length_ang": 1.517, "bond_order": 1.02, "charge": -1.07, "hydrogen_bonds_accepted": 2}, {"atoms": "P5–O11", "group": "OH", "length_ang": 1.596, "bond_order": 0.77, "charge": -0.92, "hydrogen_bonds_accepted": 0}, {"atoms": "P5–H13", "group": "H", "length_ang": 1.401, "bond_order": 0.81, "charge": -0.14}]}], "barrier": {"at_25_C_kJ_per_mol": {"ωB97M-V": 127.8, "PBE0-D3(BJ)": 129.2, "r²SCAN-D4": 124.2, "LC-ωPBE-D3(BJ)": 127.8, "CCSD(T)": 134.4, "ωB97M-V in C-PCM": 128.1}, "range_over_the_methods_kJ_per_mol": 10.2, "that_range_as_percent_of_ωB97M-V's_barrier": 8, "by_ωB97M-V_it_runs": "from the reactants' complex to saddle 1", "its_parts_by_ωB97M-V_kJ_per_mol": {"energy_in_a_vacuum": 158.4, "the_continuum": -20.3, "zero_point_energy": -8.3, "thermal_enthalpy": -0.4, "minus_T_times_entropy": -1.6}, "the_same_rise_by_the_structures'_B3LYP-D4_kJ_per_mol": 135.5}, "rates": [{"celsius": 25, "barrier_by_ωB97M-V_kJ_per_mol": 127.8, "log10_of_the_rate_per_second_in_pure_water": {"ωB97M-V": -9.6, "PBE0-D3(BJ)": -9.8, "r²SCAN-D4": -9.0, "LC-ωPBE-D3(BJ)": -9.6, "CCSD(T)": -10.7, "ωB97M-V in C-PCM": -9.6}}, {"celsius": 80, "barrier_by_ωB97M-V_kJ_per_mol": 133.3, "log10_of_the_rate_per_second_in_pure_water": {"ωB97M-V": -6.9, "PBE0-D3(BJ)": -6.4, "r²SCAN-D4": -5.5, "LC-ωPBE-D3(BJ)": -6.9, "CCSD(T)": -8.0, "ωB97M-V in C-PCM": -6.1}}, {"celsius": 160, "barrier_by_ωB97M-V_kJ_per_mol": 145.9, "log10_of_the_rate_per_second_in_pure_water": {"ωB97M-V": -4.6, "PBE0-D3(BJ)": -4.3, "r²SCAN-D4": -3.5, "LC-ωPBE-D3(BJ)": -4.7, "CCSD(T)": -5.6, "ωB97M-V in C-PCM": -3.6}}], "another_path": {"mechanism": "direct: no adduct of the new group was found to lie on the path", "points": ["the reactants' complex", {"point": "saddle 3", "what": "Between the two ends of its descents, P5–O11 forms, P5–O4 breaks, H16 moves from O11 to O8, H18 moves from O8 to O10 and H19 moves from O10 to O1.", "unstable_mode_per_cm": "205i", "that_mode_mostly_changes": ["O4–P5", "P5–O11"], "free_energy_at_25_C_kJ_per_mol": {"ωB97M-V": 128.1, "PBE0-D3(BJ)": 124.4, "r²SCAN-D4": 114.1, "LC-ωPBE-D3(BJ)": 133.7, "CCSD(T)": 140.6, "ωB97M-V in C-PCM": 136.5}, "energy_without_thermal_terms_by_ωB97M-V_kJ_per_mol": 71.4, "centre": "P5", "centre's_charge": 1.91, "centre's_neighbours": [{"atoms": "P5–O4", "group": "O(P), which leaves", "length_ang": 2.348, "bond_order": 0.17, "charge": -1.13, "hydrogen_bonds_accepted": 0}, {"atoms": "P5–O6", "group": "O", "length_ang": 1.49, "bond_order": 1.12, "charge": -1.06, "hydrogen_bonds_accepted": 1, "angle_from_the_leaving_atom": 92}, {"atoms": "P5–O7", "group": "O", "length_ang": 1.485, "bond_order": 1.17, "charge": -1.09, "hydrogen_bonds_accepted": 0, "angle_from_the_leaving_atom": 91}, {"atoms": "P5–O11", "group": "OH₂", "length_ang": 1.934, "bond_order": 0.35, "charge": -0.71, "hydrogen_bonds_accepted": 0, "angle_from_the_leaving_atom": 163}, {"atoms": "P5–H13", "group": "H", "length_ang": 1.381, "bond_order": 0.81, "charge": -0.1, "angle_from_the_leaving_atom": 75}], "other_changing_bonds": [{"atoms": "O8–H16", "length_ang": 1.513, "bond_order": 0.2}, {"atoms": "O11–H16", "length_ang": 1.037, "bond_order": 0.63}]}, "the products' complex"], "barrier_at_25_C_kJ_per_mol": {"ωB97M-V": 131.2, "PBE0-D3(BJ)": 131.7, "r²SCAN-D4": 123.3, "LC-ωPBE-D3(BJ)": 136.2, "CCSD(T)": 142.6, "ωB97M-V in C-PCM": 148.5}}, "net_reaction": {"about": "That bond's reaction with the neutral reagent, between separate molecules in the continuum with no explicit water, each at 1 mol/L but for water, which is pure. Against eight measured equilibria, ωB97M-V's net reactions are 28 kJ/mol (109%) too favourable for the four in which HF replaces a borate's OH, and 6 (47%) off on average for the rest.", "smiles": "O + O=[PH]([O-])O[PH](=O)[O-] >> O=[PH]([O-])O + O=[PH]([O-])O", "free_energy_at_25_C_kJ_per_mol": {"ωB97M-V": -12.5, "PBE0-D3(BJ)": -13.1, "r²SCAN-D4": -12.7, "LC-ωPBE-D3(BJ)": -11.1, "CCSD(T)": -11.7, "ωB97M-V in C-PCM": -14.8}, "energy_without_thermal_terms_by_ωB97M-V_kJ_per_mol": 1.8}, "starts_in_the_search": 9633, "doubts": ["With a charge of -2, the continuum's errors are likely to be much larger than usual."], "series": ["O=[PH]([O-])[O:2][PH:1](=O)[O-] with each etchant"], "structures_ang": {"the separate cluster": ["O 0.923 1.673 -0.834", "P -0.299 1.447 0.006", "O -0.633 2.417 1.098", "O -0.195 -0.023 0.726", "P 0.278 -1.450 0.070", "O -0.375 -1.618 -1.270", "O 0.060 -2.484 1.134", "H -1.413 1.272 -0.827", "H 1.653 -1.235 -0.103"], "the reactants' complex": ["O 1.914 -0.146 -1.392", "P 0.733 -1.055 -1.556", "O -0.603 -0.431 -1.872", "O 0.578 -2.008 -0.246", "P 0.663 -1.753 1.367", "O -0.486 -0.866 1.779", "O 0.785 -3.102 2.000", "O -1.163 2.139 -1.189", "O -2.624 -0.944 -0.005", "O 2.303 1.809 0.532", "O -0.345 1.860 1.457", "H 1.010 -2.048 -2.501", "H 1.858 -1.035 1.487", "H -0.960 1.210 -1.469", "H 2.180 1.114 -0.154", "H -2.029 -0.791 -0.770", "H -2.122 2.225 -1.290", "H -1.983 -0.949 0.739", "H 1.410 1.885 0.937", "H -0.705 2.002 0.551", "H -0.412 0.885 1.595"], "saddle 1": ["O 1.057 -2.765 -1.499", "P 0.084 -3.210 -0.436", "O 0.418 -4.426 0.377", "O -0.177 -2.003 0.610", "P -0.294 -0.352 0.290", "O -0.629 -0.047 1.809", "O -1.356 -0.264 -0.762", "O -0.125 -0.929 -3.219", "O -1.210 2.524 2.225", "O 0.007 1.815 0.124", "O 2.571 2.248 0.561", "H -1.180 -3.372 -1.024", "H 1.041 -0.212 -0.047", "H -0.887 0.896 2.031", "H -0.665 -0.556 -2.491", "H -2.151 2.696 2.072", "H 1.590 2.110 0.378", "H -0.292 2.046 -0.766", "H -0.784 2.459 1.298", "H 2.602 2.969 1.207", "H 0.379 -1.627 -2.739"], "intermediate 1": ["O 0.756 -2.183 -1.289", "P 0.475 -1.976 0.195", "O -0.570 -2.871 0.815", "O 0.154 -0.447 0.390", "P -0.660 0.475 1.756", "O -0.688 1.743 0.925", "O 0.670 0.116 2.631", "O 2.127 0.070 -2.248", "O -1.507 1.071 3.141", "O -0.110 1.737 -1.678", "O -1.148 -0.693 -2.733", "H 1.687 -2.173 0.882", "H -1.630 -0.519 1.704", "H 1.709 -0.764 -1.930", "H 1.431 0.740 -2.084", "H 0.555 0.398 3.553", "H -1.257 1.984 3.352", "H -0.291 2.636 -1.989", "H -0.310 1.739 -0.696", "H -0.880 0.200 -2.430", "H -0.513 -1.284 -2.267"], "saddle 2": ["O 1.510 -1.240 -2.344", "P 0.450 -1.365 -1.255", "O -0.971 -1.559 -1.777", "O 0.560 -0.185 -0.259", "P -0.923 0.545 1.066", "O 0.004 1.686 1.364", "O -0.644 -0.863 1.806", "O 3.051 1.022 -2.184", "O -2.313 0.945 1.891", "O 2.296 2.444 0.147", "O -2.858 -2.501 -0.111", "H 0.761 -2.523 -0.509", "H -1.619 0.422 -0.121", "H 2.483 0.210 -2.225", "H 2.753 1.498 -1.379", "H -1.280 -1.013 2.527", "H -2.141 1.334 2.765", "H 2.153 3.387 -0.021", "H 1.448 2.127 0.557", "H -2.148 -2.144 -0.713", "H -2.572 -2.229 0.774"], "the products' complex": ["O 1.171 2.284 -0.777", "P 0.142 1.500 -1.711", "O 0.675 0.129 -2.074", "O -1.254 1.533 -1.124", "P -1.367 -0.649 1.783", "O -0.502 0.329 2.546", "O -0.641 -1.796 1.106", "O -1.055 -2.025 -1.652", "O 1.840 -1.338 -0.023", "O 1.837 1.025 1.398", "O -2.310 0.109 0.742", "H 0.167 2.328 -2.840", "H -2.342 -1.173 2.642", "H -0.994 -2.022 -0.670", "H -0.482 -1.267 -1.902", "H 1.521 -0.843 -0.814", "H 0.997 -1.579 0.431", "H 1.420 1.816 0.097", "H 2.033 0.162 0.958", "H -1.839 0.648 0.015", "H 0.983 0.830 1.871"], "saddle 3": ["O -1.479 -0.719 -1.796", "P -2.526 -0.510 -0.696", "O -2.663 -1.719 0.235", "O -2.326 0.811 0.069", "P -0.195 1.687 0.524", "O -0.024 0.783 1.696", "O -0.759 3.059 0.599", "O 2.836 0.100 -0.513", "O -0.335 -1.958 1.614", "O 0.877 -1.676 -0.902", "O 1.671 2.176 0.389", "H -3.771 -0.376 -1.353", "H -0.095 1.116 -0.729", "H -1.216 -1.963 1.151", "H 3.428 -0.315 0.134", "H 2.210 1.362 0.040", "H -0.172 -0.995 1.735", "H 2.102 -0.566 -0.670", "H 0.042 -1.293 -1.296", "H 1.809 2.906 -0.241", "H 0.585 -1.909 0.009"]}, "run_times": ["search by a learned potential (OrbMol-v2) plus a model of solvation, 2 runs (12 to 21 atoms): 287 to 1,425 s each on 16 vCPUs (AMD EPYC).", "convergence of saddles, with the descents to their ends, by B3LYP-D4 in C-PCM water, in PySCF, 3 runs (21 atoms): 574 to 712 s each on 8 vCPUs (AMD EPYC).", "relaxation of the lowest candidates by B3LYP-D4 in C-PCM water, in PySCF, 3 runs (21 atoms): 250 to 328 s each on 8 vCPUs (AMD EPYC).", "vibrations by B3LYP-D4 in C-PCM water, in PySCF, 6 runs (21 atoms): 442 to 514 s each on 16 vCPUs (AMD EPYC).", "search by a learned potential (OrbMol-v2) plus a model of solvation, 3 runs (3 to 9 atoms): 10 to 199 s each on 4 vCPUs (AMD EPYC).", "relaxation of the lowest candidates by B3LYP-D4 in C-PCM water, in PySCF, 4 runs (3 to 12 atoms): 17 to 136 s each on 4 vCPUs (AMD EPYC).", "vibrations by B3LYP-D4 in C-PCM water, in PySCF, 4 runs (3 to 12 atoms): 7 to 235 s each on 4 vCPUs (AMD EPYC, Intel Xeon).", "def2-TZVPD single points in PySCF, in four functionals in SMD water, and in ωB97M-V also in C-PCM and a vacuum, 10 runs (3 to 21 atoms): 18 to 1,162 s each on 4 vCPUs (AMD EPYC, Intel Xeon)."]}